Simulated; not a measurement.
{"formula": "MgHgS2", "space_group": "P3m1", "property": "vacancy", "of": {"defect": "Hg vacancy", "charge": 0}, "method": {"name": "r²SCAN supercell, relaxed in a fixed cell", "program": "dft", "known_error": "In 25 pure metals the vacancy's energy was 0.3 eV from the measured one on average and up to 1.1 eV off, and five vacancies other than O's in compounds with a gap were 0.2 to 1.1 eV too low; no alloy or metallic compound was checked, and of magnetic compounds only two oxides, whose O vacancies were 0.3 and 0.9 eV too high."}, "notes": ["It is in a supercell of 72 atoms that repeats every 12.3 Å.", "In the compound the chemical potential of Hg is at most its element's, and wherever it is lower, the vacancy costs less by as much.", "Only the neutral defect was calculated, though in a crystal with a gap a charged one may cost less.", "The values leave out spin–orbit coupling."], "caution": "Some of these results are doubtful; see the notes after them.", "structure": {"cell": {"a": 4.108, "c": 6.66}, "sites": [["Mg", "1a", 0, 0, 0], ["Hg", "1b", "1/3", "2/3", 0.4892], ["S", "1a", 0, 0, 0.6309], ["S", "1b", "1/3", "2/3", 0.105]], "relaxed_in": "r²SCAN", "starting_structure": "a calculated one from the Open Quantum Materials Database"}, "values": {"formation_energy_with_its_atom_put_in_its_element_eV": 2.54, "element_as": "solid Hg (space group R-3m)", "change_of_net_moment_muB": 0.0}, "ground_state": {"method": "r²SCAN", "program": "dft", "energy_above_hull_meV_per_atom": 40, "magnetic_order": "none"}, "notes_on_the_results": {"notes": ["With no atom moved, it would take 3.34 eV in a run without spin, and perhaps far less with spin.", "Relaxing moves the nearest atoms: 4 S by 0.06 to 0.68 Å inwards. The distances that shorten by 0.4 Å or more, to under 3.6 Å, are 1 S–S from 4.11 to 2.11 Å and 1 Hg–Hg from 4.11 to 3.50 Å.", "The crystal's gap in r²SCAN is 1.16 eV, and the vacancy leaves no level deep in it, and no free electrons or holes.", "A learned potential (PET-OMat) gave DFT its first guess. It also pushed the atoms around this vacancy to look for other minima, and the lowest that it reached in that way led DFT to the form that counts. Such a search can miss a still lower one. Two further starting structures for DFT had a new bond between two of the vacancy's anions. Those gave no clearly lower form. Also relaxed: the same site from a starting structure with bonded anions, 0.28 eV higher (its largest move is S's 1.66 Å and its shortest new contact is S–S at 2.12 Å); the same site from its first guess, 0.41 eV higher (its largest move is S's 0.22 Å).", "The remaining notes are on the crystal's structure and ground state.", "Another structure of this formula, one from Alexandria in space group Pna2_1, lies 5 meV per atom below the crystal.", "Without spin–orbit coupling, a narrow gap in r²SCAN of a compound of Sb, Te, Hg or Tl can be too wide as well as too narrow."]}, "run_times": {"this_property": ["The learned potential PET-OMat, relaxations of a supercell with a vacancy (71 atoms, 1 defect position): 30 s on 16 vCPUs (Intel Xeon).", "r²SCAN relaxation in a fixed cell, 6 runs (9 k-points): from 36 s (72 atoms, 6 steps) to 92 s (71 atoms, 11 steps) on 16 vCPUs, summing to 6.5 min.", "r²SCAN single point, 10 runs (71 atoms): from 24 s (9 k-points) to 75 s (9 k-points, spin-polarised) on 16 vCPUs, summing to 7.7 min.", "r²SCAN single point, 2 runs (4 atoms): 6 s (324 k-points) and 9 s (162 k-points) on 4 vCPUs (Intel Xeon).", "Together these used 3.9 vCPU-hours.", "Its runs, timed or not, include those on the perfect crystal, but not any shared ones behind its element's energy."]}}